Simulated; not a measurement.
{"formula": "Bi2B8O15", "space_group": "P2_1", "property": "electric field gradients and quadrupole couplings", "method": {"name": "r²SCAN", "program": "dft", "known_error": "In our tests on 74 crystals, 83 quadrupole couplings of various elements lay typically 10% from the measured ones, and within 25% four times in five, though small ones can be far off."}, "notes": ["The gradients are for atoms at rest. Vzz is the tensor's principal value of largest size. A coupling is the size of eQVzz/h, for the isotope's tabulated quadrupole moment Q (Stone, IAEA, INDC(NDS)-0833, 2021, and for Bi arXiv:2503.19488). A site's number counts its element's sites in the structure's order. The gradients are calculated with harder PAW data than usual, which can change the gradients at elements other than Bi by about a tenth.", "Spin–orbit coupling is left out, which can move the gradients at and beside Bi. In our tests it moved some heavy elements' by next to nothing, and Bi's in Bi₂Se₃ by over half.", "The remaining notes are on the crystal's structure and ground state.", "With spin–orbit coupling a gap in r²SCAN is usually too narrow, so it needn't be nearer the real one than the gap without."], "caution": "The crystal's structure or ground state is in some doubt; see the notes after the results.", "values": {"sites": {"Bi1": {"Vzz_1e21_V_per_m2": -50.2, "asymmetry": 0.51, "Vzz_axis": "at 53° to its shortest bond (to O)", "isotope": "209Bi", "quadrupole_coupling_size_MHz": 512, "highest_NQR_line_MHz": 83.5}, "Bi2": {"Vzz_1e21_V_per_m2": -50.2, "asymmetry": 0.44, "Vzz_axis": "at 50° to its shortest bond (to O)", "isotope": "209Bi", "quadrupole_coupling_size_MHz": 512, "highest_NQR_line_MHz": 84.0}, "B1": {"Vzz_1e21_V_per_m2": 3.18, "asymmetry": 0.2, "isotope": "11B", "quadrupole_coupling_size_MHz": 3.12, "highest_NQR_line_MHz": 1.57}, "B2": {"Vzz_1e21_V_per_m2": 3.1, "asymmetry": 0.16, "isotope": "11B", "quadrupole_coupling_size_MHz": 3.04, "highest_NQR_line_MHz": 1.53}, "B3": {"Vzz_1e21_V_per_m2": 0.39, "asymmetry": 0.79, "isotope": "11B", "quadrupole_coupling_size_MHz": 0.378, "highest_NQR_line_MHz": 0.208}, "B4": {"Vzz_1e21_V_per_m2": 3.01, "asymmetry": 0.3, "isotope": "11B", "quadrupole_coupling_size_MHz": 2.95, "highest_NQR_line_MHz": 1.5}, "B5": {"Vzz_1e21_V_per_m2": 3.02, "asymmetry": 0.39, "isotope": "11B", "quadrupole_coupling_size_MHz": 2.96, "highest_NQR_line_MHz": 1.52}, "B6": {"Vzz_1e21_V_per_m2": 2.9, "asymmetry": 0.13, "isotope": "11B", "quadrupole_coupling_size_MHz": 2.85, "highest_NQR_line_MHz": 1.43}, "B7": {"Vzz_1e21_V_per_m2": 2.9, "asymmetry": 0.13, "isotope": "11B", "quadrupole_coupling_size_MHz": 2.85, "highest_NQR_line_MHz": 1.43}, "B8": {"Vzz_1e21_V_per_m2": 0.47, "asymmetry": 0.56, "isotope": "11B", "quadrupole_coupling_size_MHz": 0.461, "highest_NQR_line_MHz": 0.242}, "O1": {"Vzz_1e21_V_per_m2": 9.25, "asymmetry": 0.69, "isotope": "17O", "quadrupole_coupling_size_MHz": 5.73, "highest_NQR_line_MHz": 1.59}, "O2": {"Vzz_1e21_V_per_m2": -8.74, "asymmetry": 0.67, "isotope": "17O", "quadrupole_coupling_size_MHz": 5.41, "highest_NQR_line_MHz": 1.51}, "O3": {"Vzz_1e21_V_per_m2": 8.23, "asymmetry": 0.31, "isotope": "17O", "quadrupole_coupling_size_MHz": 5.1, "highest_NQR_line_MHz": 1.5}, "O4": {"Vzz_1e21_V_per_m2": 8.1, "asymmetry": 0.68, "isotope": "17O", "quadrupole_coupling_size_MHz": 5.01, "highest_NQR_line_MHz": 1.4}, "O5": {"Vzz_1e21_V_per_m2": 8.11, "asymmetry": 0.7, "isotope": "17O", "quadrupole_coupling_size_MHz": 5.02, "highest_NQR_line_MHz": 1.39}, "O6": {"Vzz_1e21_V_per_m2": 7.9, "asymmetry": 0.63, "isotope": "17O", "quadrupole_coupling_size_MHz": 4.89, "highest_NQR_line_MHz": 1.38}, "O7": {"Vzz_1e21_V_per_m2": 8.9, "asymmetry": 0.62, "isotope": "17O", "quadrupole_coupling_size_MHz": 5.51, "highest_NQR_line_MHz": 1.55}, "O8": {"Vzz_1e21_V_per_m2": 7.37, "asymmetry": 0.63, "isotope": "17O", "quadrupole_coupling_size_MHz": 4.56, "highest_NQR_line_MHz": 1.28}, "O9": {"Vzz_1e21_V_per_m2": 6.68, "asymmetry": 0.19, "isotope": "17O", "quadrupole_coupling_size_MHz": 4.14, "highest_NQR_line_MHz": 1.23}, "O10": {"Vzz_1e21_V_per_m2": 9.22, "asymmetry": 0.13, "isotope": "17O", "quadrupole_coupling_size_MHz": 5.71, "highest_NQR_line_MHz": 1.71}, "O11": {"Vzz_1e21_V_per_m2": 7.94, "asymmetry": 0.74, "isotope": "17O", "quadrupole_coupling_size_MHz": 4.92, "highest_NQR_line_MHz": 1.36}, "O12": {"Vzz_1e21_V_per_m2": 9.25, "asymmetry": 0.15, "isotope": "17O", "quadrupole_coupling_size_MHz": 5.73, "highest_NQR_line_MHz": 1.71}, "O13": {"Vzz_1e21_V_per_m2": 8.27, "asymmetry": 0.23, "isotope": "17O", "quadrupole_coupling_size_MHz": 5.12, "highest_NQR_line_MHz": 1.52}, "O14": {"Vzz_1e21_V_per_m2": -8.6, "asymmetry": 0.72, "isotope": "17O", "quadrupole_coupling_size_MHz": 5.32, "highest_NQR_line_MHz": 1.47}, "O15": {"Vzz_1e21_V_per_m2": 6.84, "asymmetry": 0.15, "isotope": "17O", "quadrupole_coupling_size_MHz": 4.23, "highest_NQR_line_MHz": 1.26}}}, "structure": {"cell": {"a": 4.324, "b": 22.235, "c": 6.489, "beta": 105.02}, "sites": [["Bi", "2a", 0.112, 0, 0.3948], ["Bi", "2a", 0.3243, 0.1366, 0.165], ["B", "2a", 0.0442, 0.3204, 0.2809], ["B", "2a", 0.0658, 0.2944, 0.9301], ["B", "2a", 0.072, 0.1385, 0.5827], ["B", "2a", 0.1153, 0.2513, 0.588], ["B", "2a", 0.1876, 0.8861, 0.0107], ["B", "2a", 0.216, 0.4979, 0.2349], ["B", "2a", 0.349, 0.6354, 0.2017], ["B", "2a", 0.3632, 0.9958, 0.9821], ["O", "2a", 0.0867, 0.3063, 0.4884], ["O", "2a", 0.0995, 0.096, 0.4169], ["O", "2a", 0.1048, 0.1987, 0.4852], ["O", "2a", 0.1109, 0.0021, 0.7825], ["O", "2a", 0.1124, 0.8441, 0.1482], ["O", "2a", 0.1177, 0.8723, 0.7951], ["O", "2a", 0.1543, 0.2522, 0.8064], ["O", "2a", 0.1601, 0.2838, 0.1468], ["O", "2a", 0.1728, 0.641, 0.9963], ["O", "2a", 0.2435, 0.6344, 0.3805], ["O", "2a", 0.3251, 0.1304, 0.7819], ["O", "2a", 0.3209, 0.4971, 0.0551], ["O", "2a", 0.3242, 0.9378, 0.0918], ["O", "2a", 0.3392, 0.0405, 0.1433], ["O", "2a", 0.3933, 0.4944, 0.4403]], "relaxed_in": "r²SCAN", "starting_structure": "a calculated one from the Materials Project"}, "ground_state": {"method": "r²SCAN", "program": "dft", "energy_above_hull_meV_per_atom": 10, "magnetic_order": "none"}, "notes_on_the_results": {"notes": ["By Löwdin's projections, Bi1's p orbital along the axis of Vzz holds 0.61 electrons, and the two across it 0.45 each on average; Bi2's p orbital along the axis of Vzz holds 0.61 electrons, and the two across it 0.45 each on average. These counts move charge from anions to cations, so they compare only between sites with like neighbours, and to about 0.03 electron. In our tests an imbalance of under 0.2 electron followed the gradient poorly.", "The remaining notes are on the crystal's structure and ground state.", "The ground state's band edges weren't searched for again with spin–orbit coupling, so its gap with that may be too wide.", "Without spin–orbit coupling, a wide gap in r²SCAN of an oxide of Bi is typically within about 10% of the measured edge of absorption."]}, "run_times": {"this_property": ["r²SCAN single point with electric field gradients (50 atoms, 70 k-points, 800 eV cutoff): 2.6 min on 16 vCPUs (AMD EPYC).", "r²SCAN single point (50 atoms, 70 k-points): 78 s on 16 vCPUs (AMD EPYC).", "Together these used 63 vCPU-minutes."]}}